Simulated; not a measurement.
{"formula": "Cu6GeMoS8", "space_group": "F-43m", "property": "relaxed structure and formation energy", "method": {"name": "r²SCAN", "program": "dft", "known_error": "On compounds other than oxides and halides in our tests, it missed measured formation enthalpies by 0.06 eV per atom and volumes by 1.6% on average. Its competing phases and elements may have used any of our builds. Put on one zero, their energies agreed within 0.13 meV per atom in nine of ten, but about one magnetic run in fifty ended in another state."}, "notes": ["A learned potential took the relaxation's first steps, and DFT finished it. No distortion of lower symmetry was looked for, except any that an order of spins or orbitals brings, so the crystal may be unstable against one.", "The hull is built from a list of measured and predicted phases of these elements, in the same method. Most of those were relaxed by a learned potential and then loosely by DFT, which in a few left the potential's cell as it was.", "In our tests the cohesive energies of 22 transition metals missed by 0.4 eV per atom on average, and a compound carries its elements' errors in proportion.", "A label such as S1 counts that element's sites, in the structure's order.", "r²SCAN puts Cu's and Ag's filled d levels too high, so such a compound's gap is typically 0.6 to 1.1 eV too narrow, and can close."], "caution": "Some of these results are doubtful; see the notes after them.", "values": {"formation_energy_eV_per_atom": -0.448, "energy_above_hull_meV_per_atom": 47, "cohesive_energy_eV_per_atom": 3.98, "band_gap_eV": 0.14, "density_g_per_cm3": 4.62, "volume_Å3_per_atom": 18.1, "magnetic_order": "none", "dimensions_of_bonding": 3, "is_polar": false, "nearest_neighbours_Å": {"Ge–S": 2.25, "Mo–S": 2.25, "Cu–S": 2.28}, "neighbours": {"Cu": "4 S (2 at 2.28 and 2 at 2.29 Å) [CuS₄ tetrahedron]", "Ge": "4 S at 2.25 Å [GeS₄ tetrahedron]", "Mo": "4 S at 2.25 Å [MoS₄ tetrahedron]", "S1": "1 Ge at 2.25 Å and 3 Cu at 2.28 Å", "S2": "1 Mo at 2.25 Å and 3 Cu at 2.29 Å"}, "shortest_distances_of_other_pairs_Å": {"Cu–Cu": 3.7, "Cu–Ge": 3.71, "Cu–Mo": 3.71}, "lowest_mixture_of_other_formulas": [{"formula": "Cu13Ge3MoS16", "space_group": "P-43n", "share_of_atoms": 0.688, "formation_energy_eV_per_atom": -0.451}, {"formula": "MoS2", "space_group": "P6_3/mmc", "share_of_atoms": 0.125, "formation_energy_eV_per_atom": -0.977, "structure_is_from": "the Materials Project"}, {"formula": "Cu3S2", "space_group": "P-42_1m", "share_of_atoms": 0.104, "formation_energy_eV_per_atom": -0.267, "structure_is_by_analogy": true}, {"formula": "CuS", "space_group": "R-3m", "share_of_atoms": 0.083, "formation_energy_eV_per_atom": -0.293, "structure_is_from": "our own calculations"}], "energy_above_that_mixture_meV_per_atom": 36}, "structure": {"cell": {"a": 10.503}, "sites": [["Cu", "24f", 0.2492, 0, 0], ["Ge", "4c", 0.25, 0.25, 0.25], ["Mo", "4d", 0.75, 0.75, 0.75], ["S", "16e", 0.1264, 0.1264, 0.1264], ["S", "16e", 0.6263, 0.6263, 0.6263]], "relaxed_in": "r²SCAN", "before_relaxation": {"source": "a calculated one, made by putting other elements into a structure from the Materials Project or the Crystallography Open Database and relaxing it with the learned potential PET-OMat", "space_group": "F-43m", "cell": {"a": 10.571}, "sites": [["Cu", "24f", 0.2492, 0, 0], ["Ge", "4c", 0.25, 0.25, 0.25], ["Mo", "4d", 0.75, 0.75, 0.75], ["S", "16e", 0.1261, 0.1261, 0.1261], ["S", "16e", 0.6269, 0.6269, 0.6269]]}}, "notes_on_the_results": {"notes": ["Through its 4 S, Cu shares corners with 8 Cu (Cu–S–Cu 109°), 2 Ge and 2 Mo. Through its 4 S, Ge shares corners with 12 Cu. Through its 4 S, Mo shares corners with 12 Cu.", "The formation energy is relative to fcc Cu, diamond Ge, bcc Mo and orthorhombic S₈.", "The crystal lies 47 meV per atom above another structure of this formula, one built by analogy with a form of Cu₆GeWS₈, in space group P6_3mc. That structure has a formation energy of −0.495 eV per atom and 18.8 Å³ per atom, and is listed with 32 atoms in its primitive cell. On its own mesh of k-points, that structure's gap is 1.1 eV in r²SCAN.", "The CuS in the mixture lies 8 meV per atom below a measured form, which is in space group P6_3/mmc (COD 9009723).", "No lower state came from starting with parallel or opposed spins.", "Whether the band gap is direct is left open, since the calculated cell is nearly 8 copies of a smaller one, whose bands it folds together."]}, "run_times": {"relaxation_and_ground_state": ["The learned potential PET-MAD, first guess at the structure, which DFT may not use (16 atoms): 11 s on 4 vCPUs (Intel Xeon).", "r²SCAN single point, 6 runs (16 atoms): from 10 s (4×4×4 k-mesh, light settings) to 17 s (4×4×4 k-mesh, spin-polarised, light settings) on 4 vCPUs (AMD EPYC), summing to 87 s.", "r²SCAN single point, 2 runs (32 atoms, 32 k-points, spin-polarised, light settings): 18 to 21 s each on 16 vCPUs (AMD EPYC).", "r²SCAN relaxation (16 atoms, 4×4×4 k-mesh, 4 steps): 15 s on 4 vCPUs (AMD EPYC).", "r²SCAN single point with band energies, 2 runs (16 atoms, 5×5×5 k-mesh): 17 s (bands at 12 k-points) and 29 s (bands at 33 k-points) on 4 vCPUs (AMD EPYC).", "Together these used 21 vCPU-minutes."]}}